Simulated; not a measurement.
{"material": "amorphous SiO₂/largely crystalline HfO₂ with an oxide layer of 50% Gd and 50% Nb", "family": "dipole layers between amorphous silica and largely crystalline hafnia", "design": {"dopant": "Nb", "codopant": "Gd", "share": 50}, "added_cations_1e14_per_cm2": {"Gd": 3.63, "Nb": 3.63}, "method": "Learned potentials made this structure. NEP89 quenched the two films, and PET-MAD relaxed them, and then, with every mass set to 25 u, melted the middle of the stack at 5000 K, held it at 3200 K for 4.5 ps, cooled it to 1400 K in 9 ps and then to 100 K, and relaxed it. r²SCAN in VASP at 420 eV (PAW, Γ point, dipole correction) then relaxed it for up to 12 steps, towards 0.12 eV/Å. Atoms tagged 0 stayed where the potentials put them, and those tagged 2 moved as one body. A threshold shift is the vacuum step of a blank, which is the same stack with a layer of HfO₂, less this stack's. The learned potential is poor for open 4f shells, so it melted Y in place of Gd, and only the DFT relaxation tells the two apart. There Gd is trivalent, with its 4f electrons held in the core, so their levels are left out of the gap. Our DFT code has no PAW file of Eu, Gd or Yb with 4f in the core, so VASP calculated these cells. The undoped ones are our DFT code's.", "check_against_measurements": "This method missed its check: for six elements, differences between mean shifts were 0.32 V off, where 0.25 was allowed and predicting no change gives 0.44. That supports a large change's direction, and not its size. The other quantities are unchecked. Measured with Gd alone, in other stacks: about −0.35 V from a cap of unknown dose, though +0.11 V without the gate's silicon overlayer (Caraveo-Frescas et al., Applied Physics Letters, 2012). No measured shift was compared for Nb.", "limits": "There is no silicon channel, gate metal or fixed charge, and the layer was put at the interface by hand. The potentials have no explicit long-range electrostatics. PET-MAD's energies favour large dipoles more than r²SCAN's do, so it probably exaggerates differences between layers. The slab's free faces can set its gap. The melt's height is fixed by an assumed volume for each oxide, which the added thickness mostly repeats.", "note": "This is one small glass. Its step scatters from glass to glass by 0.6 to 1.2 V, depending on the layer, so only the mean of many is a prediction. A state's shares are of its weight inside VASP's PAW spheres, and another division would give other shares.", "zero_of_the_shifts": "The blank only adds HfO₂ to HfO₂, which should shift nothing, yet its vacuum step lies 0.26 ± 0.05 V from that of the stack with no layer, for an unknown cause. So the zero of these shifts is unsure by about that much, and those from the blank were mostly more negative than the measured ones. This layer's mean shift is negative from the blank and positive from the stack with no layer, so the calculation doesn't show which way it moves a threshold.", "threshold_shift_of_all_cells_V": {"mean": -0.213, "standard_error": 0.074, "cells": 127, "mean_from_the_stack_with_no_layer": 0.05}, "r2SCAN": {"vacuum_step_hafnia_less_silica_eV": -1.719, "slab_gap_eV": 3.169, "highest_filled_state_shares": {"O": 0.96, "Si": 0.0, "Hf": 0.03, "Gd": 0.01, "Nb": 0.01}, "lowest_empty_state_shares": {"O": 0.14, "Si": 0.0, "Hf": 0.03, "Gd": 0.03, "Nb": 0.8}, "threshold_shift_V": 0.148, "largest_force_left_eV_per_angstrom": 0.322, "dopants": {"Gd": {"effective_coordination_number": 5.31, "oxygen_bond_angstrom": 2.307, "share_of_its_oxygens_on_Si": 0.36, "share_of_its_oxygens_on_Hf": 0.5}, "Nb": {"effective_coordination_number": 5.14, "oxygen_bond_angstrom": 1.97, "share_of_its_oxygens_on_Si": 0.25, "share_of_its_oxygens_on_Hf": 0.55}}, "Si_O_Si_bridges": 41, "oxygens_on_one_Si": 14, "O_O_bonds": 0}, "structure_from_the_learned_potentials": {"cell_angstrom": [10.5, 10.5, 30.0], "elements": "O Si Si O O Si Si O O Si O O O O O O Si Si O O O O O Si O O O O O Si O O Si Si Si O O O O O Si O Si O O Si O Si O O O O O O Si Si Si O Si O Si O O O O O Si Si Si O O O O O O O Hf O O Hf Hf O Hf O Hf O O Hf O O O Hf O O Hf O Hf O O Hf O O O O Hf O O O Hf Hf O O O Hf O Hf O Hf O O O Hf O Hf O Hf O O O Hf O O Hf O O Hf O Hf O O O Hf O O Gd O O O O O Nb O O O Nb O O O Nb Nb O O Gd Gd O Gd O O", "tags": "011101101001001000001100111100000101100011010011010001100011010011011000122121121211212112122221111211222212211222212111211221121211122122112122111111111111111111111111", "positions_angstrom": [[3.617, 1.126, 7.58], [7.825, 2.918, 10.812], [5.086, 10.008, 14.863], [8.493, 1.465, 10.504], [2.63, 7.328, 5.753], [5.956, 8.08, 12.856], [1.56, 1.106, 11.005], [6.095, 4.151, 5.99], [5.401, 9.555, 13.334], [1.507, 3.139, 6.376], [9.418, 0.23, 6.207], [1.874, 8.091, 10.235], [2.141, 4.634, 6.137], [0.182, 6.115, 6.199], [6.266, 2.905, 10.312], [10.441, 2.784, 6.044], [6.279, 2.517, 6.18], [1.749, 6.162, 6.529], [7.219, 9.412, 7.059], [8.988, 1.961, 8.13], [1.897, 10.152, 11.806], [7.819, 3.042, 12.398], [2.459, 2.173, 5.479], [8.832, 9.543, 7.16], [7.337, 1.47, 14.426], [2.188, 7.777, 12.968], [9.181, 6.456, 11.343], [7.953, 2.161, 17.076], [9.32, 8.074, 6.763], [2.61, 7.685, 8.849], [4.846, 8.746, 6.52], [6.202, 2.205, 7.779], [6.778, 5.261, 6.981], [9.099, 7.616, 12.458], [9.443, 6.507, 7.135], [0.445, 0.904, 9.851], [5.297, 2.796, 13.336], [1.699, 2.822, 7.971], [9.465, 6.393, 8.767], [7.808, 2.2, 5.729], [4.29, 2.873, 17.787], [5.116, 7.661, 11.498], [3.26, 8.761, 6.296], [8.572, 4.216, 10.158], [5.09, 1.649, 5.464], [9.194, 1.832, 6.505], [2.825, 1.658, 10.108], [1.485, 8.541, 11.747], [9.324, 9.931, 8.658], [6.879, 6.333, 10.171], [3.969, 6.852, 9.162], [2.619, 8.9, 7.774], [6.53, 4.688, 8.48], [4.417, 0.923, 14.984], [6.896, 2.883, 13.695], [3.077, 2.262, 8.607], [6.088, 8.315, 7.426], [6.265, 6.781, 6.936], [8.474, 5.846, 10.033], [0.671, 3.49, 16.71], [3.602, 1.123, 5.949], [2.126, 2.151, 14.869], [8.343, 5.433, 6.636], [1.749, 6.509, 8.137], [10.337, 8.654, 12.035], [5.498, 7.089, 14.047], [5.746, 3.326, 8.857], [9.441, 0.925, 9.31], [5.451, 7.175, 9.998], [5.972, 8.356, 9.059], [3.092, 10.142, 5.446], [4.138, 3.494, 8.707], [1.508, 2.71, 20.898], [0.322, 7.972, 22.53], [0.371, 9.723, 24.485], [0.985, 0.781, 18.435], [1.737, 9.721, 23.01], [6.749, 6.285, 20.833], [10.341, 7.283, 16.593], [6.986, 2.714, 23.029], [5.71, 7.974, 16.79], [5.575, 0.969, 22.54], [5.199, 4.353, 20.421], [1.631, 9.796, 20.861], [9.578, 4.465, 24.121], [1.794, 7.917, 18.782], [8.43, 9.719, 24.55], [7.837, 2.736, 19.01], [8.833, 5.156, 17.776], [8.097, 4.464, 22.742], [4.815, 3.372, 16.302], [6.986, 6.215, 23.028], [3.173, 9.719, 24.545], [8.432, 6.218, 24.55], [1.737, 2.72, 23.008], [6.746, 9.468, 20.882], [5.255, 8.101, 20.281], [3.099, 1.814, 17.554], [8.55, 9.744, 17.243], [6.989, 9.716, 23.024], [4.356, 9.988, 19.9], [4.266, 8.082, 18.294], [5.616, 2.714, 24.501], [5.57, 4.464, 22.542], [1.736, 6.221, 23.01], [2.852, 7.972, 22.726], [6.664, 4.573, 18.848], [8.1, 7.966, 22.737], [9.576, 7.967, 24.12], [0.486, 4.369, 20.427], [4.242, 6.252, 20.17], [5.572, 7.96, 22.542], [8.43, 2.714, 24.554], [9.578, 0.968, 24.119], [5.617, 6.213, 24.501], [0.58, 8.1, 20.355], [0.32, 4.47, 22.529], [5.453, 1.106, 20.408], [9.701, 9.884, 20.304], [4.858, 6.167, 16.761], [0.373, 2.72, 24.486], [0.45, 1.002, 20.364], [6.714, 7.914, 18.75], [4.319, 4.468, 24.122], [5.615, 9.717, 24.491], [0.375, 5.429, 17.046], [7.392, 7.022, 16.262], [2.854, 0.969, 22.724], [4.264, 2.656, 20.785], [4.319, 7.968, 24.122], [1.239, 6.25, 20.972], [4.141, 8.868, 15.702], [8.102, 9.481, 19.231], [2.85, 4.473, 22.726], [0.372, 6.218, 24.487], [8.966, 8.095, 15.6], [0.325, 0.974, 22.528], [4.32, 0.967, 24.121], [6.827, 2.877, 20.863], [10.063, 1.484, 15.601], [8.103, 0.967, 22.734], [3.225, 6.239, 18.238], [3.174, 2.72, 24.537], [3.173, 6.222, 24.542], [2.765, 9.737, 17.971], [3.91, 4.244, 18.598], [9.712, 2.623, 19.746], [6.456, 9.78, 15.794], [1.635, 10.406, 16.044], [7.209, 4.104, 14.658], [1.241, 1.694, 16.686], [3.385, 4.583, 14.189], [7.558, 8.211, 12.499], [9.258, 7.591, 19.424], [8.314, 0.719, 15.842], [7.388, 0.834, 19.393], [1.034, 1.892, 12.286], [9.388, 7.093, 13.95], [8.055, 6.086, 19.378], [3.889, 2.886, 14.633], [9.273, 9.87, 14.655], [2.226, 6.112, 16.464], [0.748, 0.457, 13.895], [3.361, 6.749, 14.523], [9.096, 5.094, 20.448], [6.745, 4.886, 16.467], [5.514, 2.158, 18.549], [1.302, 5.167, 18.754]]}, "structure_after_r2SCAN": {"cell_angstrom": [10.5, 10.5, 30.0], "elements": "O Si Si O O Si Si O O Si O O O O O O Si Si O O O O O Si O O O O O Si O O Si Si Si O O O O O Si O Si O O Si O Si O O O O O O Si Si Si O Si O Si O O O O O Si Si Si O O O O O O O Hf O O Hf Hf O Hf O Hf O O Hf O O O Hf O O Hf O Hf O O Hf O O O O Hf O O O Hf Hf O O O Hf O Hf O Hf O O O Hf O Hf O Hf O O O Hf O O Hf O O Hf O Hf O O O Hf O O Gd O O O O O Nb O O O Nb O O O Nb Nb O O Gd Gd O Gd O O", "tags": "011101101001001000001100111100000101100011010011010001100011010011011000122121121211212112122221111211222212211222212111211221121211122122112122111111111111111111111111", "positions_angstrom": [[3.617, 1.126, 7.58], [7.889, 2.959, 10.724], [5.29, 10.376, 14.689], [8.515, 1.472, 10.5], [2.63, 7.328, 5.753], [6.063, 8.319, 12.749], [1.553, 1.217, 10.946], [6.095, 4.151, 5.99], [5.487, 9.81, 13.169], [1.507, 3.139, 6.376], [9.418, 0.23, 6.207], [1.921, 8.137, 10.238], [2.141, 4.634, 6.137], [0.182, 6.115, 6.199], [6.31, 2.913, 10.302], [10.441, 2.784, 6.044], [6.279, 2.517, 6.18], [1.749, 6.162, 6.529], [7.219, 9.412, 7.059], [8.988, 1.961, 8.13], [1.871, 10.28, 11.745], [8.013, 3.241, 12.283], [2.459, 2.173, 5.479], [8.832, 9.543, 7.16], [7.393, 1.878, 14.36], [2.168, 8.048, 13.0], [9.125, 6.461, 11.374], [8.134, 2.755, 16.926], [9.32, 8.074, 6.763], [2.61, 7.685, 8.849], [4.846, 8.746, 6.52], [6.202, 2.205, 7.779], [6.778, 5.261, 6.981], [9.074, 7.756, 12.338], [9.443, 6.507, 7.135], [0.463, 0.956, 9.792], [5.487, 3.271, 13.153], [1.699, 2.822, 7.971], [9.465, 6.393, 8.767], [7.808, 2.2, 5.729], [4.489, 3.451, 17.636], [5.128, 7.723, 11.516], [3.26, 8.761, 6.296], [8.618, 4.235, 10.02], [5.09, 1.649, 5.464], [9.194, 1.832, 6.505], [2.862, 1.691, 10.106], [1.476, 8.671, 11.697], [9.324, 9.931, 8.658], [6.858, 6.325, 10.182], [3.969, 6.852, 9.162], [2.619, 8.9, 7.774], [6.53, 4.688, 8.48], [4.683, 1.328, 14.789], [7.074, 3.278, 13.558], [3.077, 2.262, 8.607], [6.088, 8.315, 7.426], [6.265, 6.781, 6.936], [8.468, 5.861, 10.02], [0.915, 4.1, 16.379], [3.602, 1.123, 5.949], [2.324, 2.526, 14.663], [8.343, 5.433, 6.636], [1.749, 6.509, 8.137], [10.332, 8.706, 11.865], [5.79, 7.434, 14.083], [5.746, 3.326, 8.857], [9.445, 0.925, 9.298], [5.445, 7.188, 10.009], [5.972, 8.356, 9.059], [3.092, 10.142, 5.446], [4.138, 3.494, 8.707], [1.704, 3.367, 20.726], [0.537, 8.629, 22.339], [0.586, 10.38, 24.294], [1.158, 1.436, 18.291], [1.952, 10.378, 22.819], [6.966, 6.937, 20.642], [10.488, 7.8, 16.373], [7.201, 3.372, 22.838], [5.86, 8.459, 16.726], [5.789, 1.626, 22.349], [5.411, 4.958, 20.256], [1.844, 10.437, 20.665], [9.792, 5.122, 23.93], [1.959, 8.494, 18.636], [8.644, 10.376, 24.359], [8.079, 3.412, 18.844], [9.094, 5.545, 17.644], [8.312, 5.121, 22.551], [5.021, 3.892, 16.13], [7.2, 6.872, 22.837], [3.387, 10.376, 24.354], [8.646, 6.876, 24.359], [1.951, 3.377, 22.816], [6.95, 10.145, 20.735], [5.461, 8.703, 20.152], [3.299, 2.396, 17.378], [8.715, 10.304, 17.144], [7.204, 10.374, 22.833], [4.619, 10.602, 19.73], [4.449, 8.629, 18.199], [5.83, 3.372, 24.31], [5.785, 5.121, 22.351], [1.95, 6.878, 22.819], [3.067, 8.629, 22.535], [6.843, 5.181, 18.665], [8.315, 8.624, 22.546], [9.791, 8.624, 23.929], [0.648, 5.017, 20.267], [4.444, 6.845, 20.042], [5.786, 8.617, 22.351], [8.645, 3.371, 24.363], [9.793, 1.625, 23.928], [5.831, 6.87, 24.31], [0.763, 8.741, 20.188], [0.535, 5.127, 22.338], [5.715, 1.72, 20.224], [9.915, 10.54, 20.164], [5.008, 6.686, 16.661], [0.588, 3.378, 24.295], [0.657, 1.662, 20.205], [6.889, 8.595, 18.653], [4.534, 5.126, 23.932], [5.83, 10.374, 24.3], [0.57, 5.971, 16.875], [7.622, 7.497, 16.478], [3.069, 1.626, 22.533], [4.509, 3.263, 20.612], [4.534, 8.625, 23.932], [1.439, 6.894, 20.793], [4.326, 9.328, 15.594], [8.302, 10.129, 19.133], [3.065, 5.13, 22.535], [0.587, 6.876, 24.296], [9.036, 8.575, 15.478], [0.54, 1.632, 22.337], [4.535, 1.624, 23.93], [7.052, 3.525, 20.682], [10.233, 1.979, 15.445], [8.318, 1.624, 22.543], [3.389, 6.797, 18.143], [3.388, 3.377, 24.346], [3.388, 6.879, 24.351], [2.964, 10.34, 17.894], [4.108, 4.821, 18.444], [9.921, 3.273, 19.616], [6.689, 10.106, 15.587], [1.822, 10.891, 15.982], [7.444, 4.542, 14.435], [1.44, 2.27, 16.497], [3.537, 4.997, 14.035], [7.601, 8.469, 12.229], [9.468, 8.262, 19.227], [8.49, 1.236, 15.754], [7.648, 1.494, 19.236], [1.063, 2.072, 12.189], [9.246, 7.425, 13.907], [8.225, 6.748, 19.085], [4.09, 3.296, 14.473], [9.434, 10.303, 14.542], [2.416, 6.671, 16.37], [0.947, 0.672, 13.857], [3.535, 7.147, 14.459], [9.281, 5.793, 20.238], [6.925, 5.374, 16.241], [5.725, 2.74, 18.381], [1.491, 5.724, 18.59]]}, "run_times": ["melt and quench of 2 cells with the learned potential PET-MAD, 64 runs (168 atoms): 2,176 to 6,065 s each on 4 vCPUs (AMD EPYC, Intel Xeon).", "r²SCAN relaxation in VASP, 128 runs (168 atoms): 936 to 8,833 s each on 16 vCPUs (AMD EPYC, Intel Xeon).", "HSE06 single point in VASP, 4 runs (168 atoms): 1,689 to 2,091 s each on 16 vCPUs (AMD EPYC)."]}